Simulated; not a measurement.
{"formula": "Sr2CaLaPt", "space_group": "P4/mmm", "property": "plasma frequency and Fermi velocity", "method": {"name": "r²SCAN", "program": "The DFT code and BoltzTraP2 26.3.1", "known_error": "In our tests on 28 metals, its plasma frequencies missed the measured ones by 13% in the median and were mostly too high, most of all in the magnets Fe and FeSn, at 1.7 and 2.6 times the measured."}, "notes": ["BoltzTraP2 interpolated the bands from 105 irreducible k-points. The sums over the Fermi surface are at 300 K, without spin–orbit coupling. The plasma frequency is Drude's, unscreened. All electrons are taken to have one mean free path λ, which isn't calculated. Correlations that make electrons heavier are left out."], "values": {"plasma_frequency_eV": 2.56, "rms_fermi_velocity_1e5_m_per_s": 3.98, "resistivity_times_mean_free_path_1e-16_ohm_m2": 32.0, "lowest_plasma_frequency_eV": 2.32, "highest_plasma_frequency_eV": 2.99, "resistivity_times_mean_free_path_along_best_axis_1e-16_ohm_m2": 23.1, "resistivity_times_mean_free_path_along_worst_axis_1e-16_ohm_m2": 39.6}, "structure": {"cell": {"a": 6.108, "c": 5.612}, "sites": [["Sr", "2e", 0, 0.5, 0.5], ["Ca", "1a", 0, 0, 0], ["La", "1c", 0.5, 0.5, 0], ["Pt", "1d", 0.5, 0.5, 0.5]], "relaxed_in": "r²SCAN", "starting_structure": "a calculated one from the Alexandria database"}, "ground_state": {"method": "r²SCAN", "program": "dft", "energy_above_hull_meV_per_atom": 92, "magnetic_order": "none"}, "notes_on_the_results": {"notes": ["The plasma frequency is 2.32 eV in the ab plane and 2.99 along c, with a root mean square of 2.56. On their own k-mesh, these sums have 0.66 states per eV and atom at the Fermi level.", "The resistivity times λ is 39.6 × 10⁻¹⁶ Ω m² in the ab plane and 23.1 along c, with a harmonic mean of 32.0."]}, "run_times": {"this_property": ["r²SCAN single point with band energies, 2 runs (5 atoms, 250 k-points): 27 s (bands at 48 k-points) and 28 s (bands at 105 k-points) on 4 vCPUs (AMD EPYC).", "r²SCAN single point with band energies (5 atoms, 250 k-points, bands at 320 k-points): 14 s on 16 vCPUs (Intel Xeon).", "BoltzTraP2, band interpolation and Boltzmann transport, 2 runs (5 atoms, 5 bands): 2 s (48 irreducible k-points) and 2 s (105 irreducible k-points) on 4 vCPUs (AMD EPYC).", "Together these used 7.7 vCPU-minutes."]}}